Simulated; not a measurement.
{"material": "amorphous Hf₅₉Zr₂₄Al₁₇ oxide", "family": "amorphous high-κ oxides", "design": {"base": "Hf", "second": "Al", "second_percent": 17, "third": "Zr", "third_percent": 24, "fourth": null, "fourth_percent": 0, "nitrogen": 0}, "nominal_atomic_percent": {"Al": 5.83, "Hf": 20.24, "O": 65.69, "Zr": 8.23}, "method": "One cell of this glass, which learned potentials quenched from the melt and DFT then relaxed. One cell's values scatter about the glass's. Springs kept the hot anions from pairing. So fast a quench leaves more disorder than a real glass has, and the composition may really crystallise or unmix. VASP then calculated the cells in r²SCAN+rVV10 at one k-point, without spin. A cell counts as relaxed if no force is over 0.15 eV/Å. A learned potential proposes how the ions follow a strain or a field, and directions in which it slides are pinned. That can leave one cell's modulus a fifth too high. The moduli are Voigt's averages, an upper bound. Neighbours are counted within 1.32 times the cation's usual distance to its three nearest anions, and their means are over the cations. The mean bond length averages each kind of bond's median. The formation energy is from the elements' crystals and molecules, whose runs had their own cutoff and k-meshes, with no correction. The electrons' responses are plain r²SCAN's. The spectrum is of independent electrons on a finer mesh, with the empty bands raised by HSE06's shift. Tauc's line is fitted where α is 30,000 to 200,000 per cm, and no gap is given where it ends well below the cells' lowest transitions. The index is at 633 nm, from ε∞ in a finite field, with that spectrum's dispersion.", "check_against_measurements": {"summary": "Against measurements on dense films and bulk glasses of oxides and oxynitrides, this method's mean error, and its root-mean-square error in a change, were: density 1% low and 5% (45 cases); Young's modulus 18% low and 21% (29 cases); index 1% high and 3% (34 cases); dielectric constant κ 3% low and 37% (76 cases); Tauc gap 13% low and 23% (31 cases, and 1 with no value). Over amorphous materials of all sorts, they were 1% high and 2% for 50 bond lengths, and 1% high and 13% for 53 coordination numbers. No formation energy or thermal conductivity was compared.", "properties": {"density": {"bar": "met", "least_change_taken_as_resolved": "12%"}, "Young's modulus": {"bar": "missed, with an error in a change of 21% (23% among films), against a bar of 11% and 64% for predicting no change", "least_change_taken_as_resolved": "26%"}, "refractive index": {"bar": "missed, with an error in a change of 4.1% among films, against a bar of 3.5% and 19% for predicting no change", "least_change_taken_as_resolved": "7%"}, "dielectric constant κ": {"bar": "missed, with an error in a change of 37% (45% among films), against a bar of 15% and 90% for predicting no change", "least_change_taken_as_resolved": "57%"}, "Tauc gap": {"bar": "missed, with an error in a change of 23%, against a bar of 9% and 39% for predicting no change", "least_change_taken_as_resolved": "26%"}, "mean bond length": {"bar": "missed, with an error in a change of 2.7% among films, against a bar of 2% and 22% for predicting no change", "least_change_taken_as_resolved": "4%"}, "mean coordination number": {"bar": "missed, with an error in a change of 13% (15% among films), against a bar of 10% and 69% for predicting no change", "least_change_taken_as_resolved": "17%"}}}, "atoms_in_the_cell": {"Al": 6, "Hf": 20, "O": 65, "Zr": 8}, "density_g_per_cm3": 7.889, "youngs_modulus_gpa": 179.292, "mean_coordination": 6.176, "mean_bond_length_angstrom": 2.074, "formation_energy_ev_per_atom": -3.654, "static_dielectric_constant": 20.501, "refractive_index": 2.093, "tauc_gap_ev": 5.309, "bulk_modulus_gpa": 153.206, "shear_modulus_gpa": 68.697, "electronic_dielectric_constant": 4.255, "hse06_gap_between_levels_at_gamma_ev": 5.368, "failures": [], "structure_from_the_learned_potential": {"cubic_cell_side_angstrom": 10.512, "positions_angstrom": {"Al": [[3.43, 3.368, 8.159], [6.47, 10.305, 9.093], [4.318, 0.252, 3.717], [3.166, 0.255, 9.307], [6.668, 10.24, 6.03], [2.564, 6.434, 9.469]], "Hf": [[1.989, 4.01, 0.424], [4.001, 8.268, 1.003], [3.985, 7.803, 7.395], [5.107, 8.029, 4.311], [0.729, 1.939, 8.155], [2.844, 0.429, 6.224], [0.284, 7.29, 6.832], [7.789, 2.381, 7.281], [1.46, 0.642, 1.075], [9.613, 9.966, 9.908], [4.864, 2.022, 0.592], [0.153, 9.218, 3.352], [5.992, 4.728, 8.716], [2.544, 6.236, 3.892], [2.888, 2.882, 3.378], [10.249, 3.719, 2.807], [7.264, 7.362, 7.097], [7.168, 9.575, 2.201], [9.66, 10.212, 6.475], [0.589, 7.014, 1.283]], "O": [[3.676, 7.01, 5.413], [9.979, 1.029, 0.623], [8.824, 2.335, 2.774], [3.132, 4.725, 9.358], [10.046, 8.771, 8.057], [5.824, 5.747, 0.011], [3.001, 1.596, 7.97], [2.602, 6.843, 0.735], [0.928, 0.782, 6.342], [8.015, 3.324, 9.253], [4.485, 4.222, 7.086], [1.803, 3.512, 7.161], [6.048, 0.194, 4.413], [1.112, 6.086, 5.308], [1.788, 7.837, 2.965], [0.946, 5.701, 10.134], [8.393, 8.932, 0.713], [8.878, 10.08, 3.212], [7.349, 6.04, 2.135], [6.418, 3.31, 0.93], [6.247, 3.732, 3.523], [1.197, 0.285, 9.364], [3.96, 7.658, 9.433], [7.732, 0.587, 10.025], [9.443, 3.996, 0.945], [1.278, 5.174, 2.3], [6.413, 2.524, 5.677], [0.281, 8.876, 5.377], [9.787, 7.323, 2.924], [9.337, 6.579, 0.22], [9.712, 2.974, 6.994], [9.417, 0.818, 8.179], [1.099, 3.239, 4.35], [2.972, 9.869, 0.444], [10.347, 5.512, 7.672], [4.443, 6.7, 2.779], [9.308, 4.667, 4.303], [6.676, 1.05, 1.945], [0.561, 3.265, 9.614], [3.404, 9.714, 7.774], [6.517, 0.648, 7.538], [4.998, 3.024, 9.238], [8.897, 6.823, 5.973], [7.066, 8.622, 8.82], [4.977, 0.366, 9.841], [0.431, 9.072, 0.95], [3.628, 1.661, 4.843], [7.817, 6.084, 8.773], [5.989, 8.427, 0.816], [8.001, 9.138, 6.275], [1.418, 0.191, 3.011], [8.344, 1.067, 5.614], [2.088, 7.068, 7.826], [1.35, 2.626, 1.888], [3.792, 3.842, 1.56], [2.85, 1.945, 10.483], [3.619, 9.608, 4.933], [3.968, 1.393, 2.391], [5.499, 6.47, 7.69], [6.408, 6.26, 5.095], [5.642, 8.677, 6.305], [4.761, 9.341, 2.706], [3.7, 4.489, 4.238], [7.107, 4.319, 7.049], [7.03, 8.203, 3.671]], "Zr": [[8.277, 6.468, 3.958], [8.215, 2.262, 0.669], [5.66, 4.99, 1.946], [0.374, 4.265, 6.002], [9.562, 4.925, 9.484], [7.393, 7.202, 10.511], [7.233, 1.891, 3.902], [5.597, 4.384, 5.479]]}}, "structure_relaxed_by_dft": {"cubic_cell_side_angstrom": 10.501, "positions_angstrom": {"Al": [[3.414, 3.37, 8.132], [6.452, 10.278, 9.095], [4.307, 0.262, 3.714], [3.153, 0.242, 9.301], [6.67, 10.221, 6.033], [2.567, 6.437, 9.459]], "Hf": [[1.989, 4.026, 0.418], [3.995, 8.244, 1.023], [3.989, 7.798, 7.393], [5.108, 8.035, 4.319], [0.725, 1.937, 8.144], [2.854, 0.45, 6.222], [0.3, 7.28, 6.814], [7.768, 2.373, 7.295], [1.463, 0.648, 1.068], [9.599, 9.947, 9.896], [4.858, 2.02, 0.582], [0.15, 9.215, 3.337], [5.966, 4.725, 8.716], [2.548, 6.238, 3.886], [2.889, 2.884, 3.362], [10.247, 3.706, 2.799], [7.263, 7.329, 7.085], [7.146, 9.57, 2.189], [9.65, 10.19, 6.484], [0.586, 7.009, 1.276]], "O": [[3.663, 7.014, 5.411], [9.975, 1.04, 0.599], [8.824, 2.325, 2.765], [3.138, 4.725, 9.334], [10.032, 8.756, 8.057], [5.802, 5.75, 0.017], [2.983, 1.6, 7.97], [2.61, 6.8, 0.741], [0.931, 0.769, 6.343], [8.014, 3.314, 9.244], [4.472, 4.211, 7.059], [1.794, 3.512, 7.148], [6.036, 0.191, 4.421], [1.112, 6.08, 5.298], [1.796, 7.839, 2.944], [0.949, 5.711, 10.105], [8.384, 8.915, 0.718], [8.86, 10.081, 3.21], [7.336, 6.031, 2.14], [6.411, 3.316, 0.909], [6.255, 3.716, 3.516], [1.199, 0.275, 9.352], [3.953, 7.662, 9.434], [7.712, 0.572, 10.028], [9.451, 3.993, 0.939], [1.267, 5.177, 2.298], [6.416, 2.522, 5.68], [0.277, 8.864, 5.369], [9.786, 7.314, 2.923], [9.329, 6.567, 0.224], [9.69, 2.965, 6.982], [9.406, 0.82, 8.179], [1.11, 3.243, 4.344], [2.96, 9.843, 0.448], [10.338, 5.509, 7.661], [4.436, 6.721, 2.774], [9.3, 4.658, 4.29], [6.661, 1.062, 1.951], [0.573, 3.27, 9.6], [3.401, 9.711, 7.764], [6.509, 0.635, 7.541], [4.983, 3.01, 9.215], [8.903, 6.803, 5.967], [7.047, 8.603, 8.813], [4.959, 0.357, 9.834], [0.424, 9.072, 0.948], [3.638, 1.677, 4.835], [7.806, 6.072, 8.766], [5.979, 8.429, 0.811], [7.994, 9.106, 6.275], [1.405, 0.21, 3.016], [8.322, 1.04, 5.627], [2.088, 7.068, 7.819], [1.355, 2.634, 1.877], [3.79, 3.831, 1.547], [2.846, 1.935, 10.469], [3.619, 9.605, 4.931], [3.944, 1.381, 2.377], [5.484, 6.456, 7.69], [6.412, 6.274, 5.12], [5.636, 8.667, 6.309], [4.767, 9.345, 2.705], [3.72, 4.501, 4.192], [7.092, 4.324, 7.05], [7.028, 8.201, 3.663]], "Zr": [[8.272, 6.468, 3.956], [8.218, 2.254, 0.669], [5.647, 4.973, 1.942], [0.35, 4.261, 5.986], [9.555, 4.917, 9.466], [7.386, 7.193, 0.003], [7.244, 1.874, 3.913], [5.599, 4.38, 5.467]]}}, "run_times": ["melt and quench on the learned potential PET-MAD-S 1.6 (with VASP's single points, to correct its pressure), 6 runs (97 to 99 atoms): 3,687 to 8,192 s each on 4 vCPUs (AMD EPYC, Intel Xeon).", "r²SCAN+rVV10 relaxation in VASP, 6 runs (97 to 99 atoms): 300 to 672 s each on 16 vCPUs (AMD EPYC, Intel Xeon).", "r²SCAN response to a field in VASP, 4 runs (99 atoms): 1,067 to 2,397 s each on 16 vCPUs (AMD EPYC, Intel Xeon).", "r²SCAN+rVV10 force constants in VASP, 4 runs (99 atoms): 505 to 937 s each on 16 vCPUs (AMD EPYC, Intel Xeon).", "r²SCAN+rVV10 elastic constants in VASP, 6 runs (97 to 99 atoms): 1,021 to 1,464 s each on 16 vCPUs (AMD EPYC, Intel Xeon).", "HSE06 levels in VASP, 4 runs (99 atoms): 231 to 300 s each on 16 vCPUs (AMD EPYC).", "r²SCAN optical spectrum in VASP, 4 runs (99 atoms): 561 to 799 s each on 16 vCPUs (AMD EPYC, Intel Xeon)."]}